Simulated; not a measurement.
{"formula": "LiTl2Pu3O12", "space_group": "C2/m", "property": "magnetic ground state among collinear orders", "method": {"name": "r²SCAN+U (U = 1 eV on Pu)", "program": "dft", "known_error": "Our tests don't give its error for the magnetic order of a compound of Np or Pu, and it can choose the wrong order, or give one to a crystal that really has none."}, "notes": ["The moments are spins alone, and a site's is that within a sphere whose radius is about 0.4 of its atom's shortest bond.", "A label such as Pu2 counts that element's sites, in the structure's order.", "The values with spin–orbit coupling rest on a further run, with no atom moved and the spins started along c. All the others leave it out. A small change in an actinide's spin doesn't show that the coupling matters little.", "The moments on plutonium are the spins alone, without the orbital moment, which opposes the spin and is usually as large or larger. The real moments on plutonium, and their order, may be quite different, or they may vanish.", "With spin–orbit coupling a gap in r²SCAN+U is usually too narrow, so it needn't be nearer the real one than the gap without."], "caution": "Some of these results are doubtful; see the notes after them.", "values": {"magnetic_order": "ferrimagnetic", "kind_of_order_is_decided_in_this_method": false, "net_moment_μB_per_formula_unit": 1.0, "magnetisation_T": 0.038, "site_moments_μB": {"Pu2": [1.03, -1.03], "Pu1": 1.06, "O1": -0.05, "O3": [0.04, -0.04], "O4": [-0.01, -0.11]}, "with_spin_orbit": {"sizes_of_spin_moments_μB": {"Pu": 0.98}, "net_spin_moment_μB_per_formula_unit": 0.97}, "without_it_on_the_same_k_points": {"sizes_of_spin_moments_μB": {"Pu": 1.04}, "net_spin_moment_μB_per_formula_unit": 1.0}, "list_of_orders": [{"order": "the ground state's order (spins opposed in all of the Pu2–Pu2 pairs at 3.92 Å, half of the Pu1–Pu2 pairs at 3.93 Å, all of the Pu2–Pu2 pairs at 6.14 Å and all at 6.82 Å)", "energy_meV_per_magnetic_atom": -6.1}, {"order": "spins opposed in all of the Pu2–Pu2 pairs at 3.92 Å, half of the Pu1–Pu2 pairs at 3.93 Å, none of the Pu2–Pu2 pairs at 6.14 Å and all at 6.82 Å", "energy_meV_per_magnetic_atom": -6.1}, {"order": "spins opposed in all of the Pu2–Pu2 pairs at 3.92 Å, half of the Pu1–Pu2 pairs at 3.93 Å, all of the Pu2–Pu2 pairs at 6.14 Å and none at 6.82 Å", "energy_meV_per_magnetic_atom": -5.8}, {"order": "parallel spins", "energy_meV_per_magnetic_atom": 0}]}, "structure": {"cell": {"a": 12.277, "b": 7.841, "c": 7.258, "beta": 119.49}, "sites": [["Li", "2a", 0, 0, 0], ["Tl", "4i", 0.3362, 0, 0.5027], ["Pu", "2c", 0, 0, 0.5], ["Pu", "4e", 0.25, 0.25, 0], ["O", "4i", 0.059, 0, 0.3174], ["O", "4i", 0.32, 0, 0.0811], ["O", "8j", 0.1312, 0.1927, 0.0621], ["O", "8j", 0.1306, 0.1929, 0.6738]], "relaxed_in": "r²SCAN+U (U = 1 eV on Pu)", "starting_structure": "a calculated one from the Alexandria database"}, "ground_state": {"method": "r²SCAN+U", "program": "dft", "energy_above_hull_meV_per_atom": 204}, "notes_on_the_results": {"notes": ["By their coarse meshes of k-points, the list's energies can be several meV off.", "The crystal's relaxation began in space group R-3m with 18 atoms in the primitive cell, and didn't keep that symmetry.", "The magnetic order is undecided, since the lowest states are too close to rank with confidence. One of them has opposed spins and no net moment, and the values are for another. Spins are opposed in all of the Pu2–Pu2 pairs at 3.92 Å and in half of the Pu1–Pu2 pairs at 3.93 Å.", "This is the lowest state found from 11 collinear starts. The list's distances and energies, per Pu, are from rougher runs with fewer k-points, on the structure relaxed from parallel spins. With the two compared states relaxed and with the full k-points, this state lies 6.4 meV per Pu below parallel spins. The list leaves out further states, from −5.8 up.", "The electrons with a U may settle in several states, and this is the lowest that a search found in this cell."]}}